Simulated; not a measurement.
{"defect": "a dangling bond on Si, backed by two N and one O", "passivant": "Cl", "place": "4.1 Å into the amorphous Si₄O₅N₂ from interface 1, Si(001) under Si₄O₅N₂", "stack": "Si₄O₅N₂ on Si(001)", "series": ["one dangling bond's passivants (at H148, a dangling bond on Si, backed by two N and one O) in a stack of Si₄O₅N₂ on Si(001), by the passivant", "Cl on the dangling bonds in a stack of Si₄O₅N₂ on Si(001)"], "model": "The clean cell has 236 atoms and is 11.5 × 11.5 Å in the plane. It repeats 18 Å of Si and 11 Å of amorphous Si₄O₅N₂, with no vacuum. In the plane the Si has r²SCAN's lattice constant (a = 5.444 Å). The film is one small, fully bonded network of about 2.4 g/cm³, which stands in for the glass. The channel's atoms with one, two and three bonds to O or N number 4, 4 and 1 at interface 1, and 4, 5 and 3 at interface 2. The cell is one of 48 networks that were annealed by switching bonds under a model of springs, with six H atoms on chosen sorts of site. The learned potential PET-MAD relaxed the lowest, and r²SCAN chose among eight for a low energy, a clean gap, a small field in the channel and a usual density. The cell was aged until 47 anneals and pushes with PET-MAD proposed nothing that r²SCAN put 0.01 eV lower. r²SCAN then relaxed its atoms and its period. A real interface has many local structures, and this is only one.", "method": "Plane-wave PAW DFT in our DFT code, with waves that fade out about a cutoff of 510 eV and end at 561, the one k-point (¼, ¼, ¼) and 0.01 eV of Gaussian smearing. The meta-GGA r²SCAN and the screened hybrid HSE06 each relaxed all the atoms, at a fixed lattice. The learned potential PET-MAD, which knows no charge, relaxed 10 starts of the bare defect and 40 with the passivant, and proposed their forms. Rough neutral single points, and then the relaxed states' orbitals, suggested which charges could be stable with the Fermi level between about -1.6 and 2.7 eV on HSE06's scale below. No charge past ±4 was tried, nor past ±2 in a cell that differs from the clean one only by an O atom or an added H. r²SCAN relaxed the likeliest forms, and any that were built by rule, with the charge +1, 0 or −1 when bare and 0 with the passivant. In each charge that the passivated one held, it also relaxed any new form among the lowest two that another learned potential found from those forms and 32 or more distortions. For the passivated defect that search had two rounds, whose starts and forms are counted together, repeats included. The second had more and other distortions, and handed up to twice as many forms to r²SCAN. HSE06 relaxed the lowest of them, and further starts. Each charge's lowest state was then solved again with a free spin and a search for lower electronic states. A charge counts only if it stays at the defect, and its periodic images are removed by this study's own solution of Komsa and Pasquarello's model for layered dielectrics. The single points are only of the charges that HSE06 holds. So small a cell can't show a shallow level. A layer's band edges are calculated apart, in the same functional on a k-mesh, and lined up by the potential at its inner atoms. They are the bulk material's, and lack a thin layer's confinement, though a monolayer's are those of the lone sheet. A crystal's have r²SCAN's shift from spin–orbit coupling, which nothing else has, and a glass's lie in the tails of its bands. No energy has vibrations or temperature.", "known_errors": "Against 10 measured activation energies of H₂'s reaction with dangling bonds and of the H's loss, with zero-point terms, HSE06 was 0.35 eV off on average (16% of their size). That missed our marks, but beat predicting no change between like cases. The others' mean misses were: HISS 0.36 eV (17%), r²SCAN 0.39 eV (18%). At the Si and Ge of a channel, its barriers counted from H₂ in the gas were on average 0.33 eV too low (21%), and its energies to free an H atom 0.48 eV too high (18%). Some of the measured barriers count from H₂ dissolved in the oxide, which could move that first error by 0.1 eV (6%) either way. Those are all in Si, SiGe, SiC or SiO₂, and no other material's, passivant's or step's energy was checked. r²SCAN's anharmonic X–H stretches were on average 2.6% from 12 measured ones, some of them on free surfaces. That failed our check, as it did no better between like cases than predicting no change. Against 10 measured levels of dangling bonds at Si and SiC under SiO₂, HSE06 was 0.58 eV off on average (28% of the gap). That failed our check, as it did no better between like cases than predicting no change. On Si its +1/0 levels were on average 0.31 eV too low (28%), and its 0/−1 levels 0.13 eV too high (12%). On SiC those of a C adatom over a second-layer C, which may not be the measured centre, were 2.01 eV too high (62%). Against 46 measured levels of main-group defects in bulk crystals, placed in the middle of such stacks' channels, HSE06 gave a value for 43, and was 0.13 eV off on average (7% of the gap). That missed our marks, but beat predicting no change between like cases. Against 24 measured levels of transition metals placed likewise, HSE06 was 0.18 eV off on average (13% of the gap). That passed our check. Against 9 measured levels in insulators, which are less surely assigned, HSE06 gave a value for 7, and was 0.54 eV off on average (8% of the insulator's calculated gap), mostly too low. That missed our marks, but beat predicting no change between like cases. Against 36 measured valence offsets at insulators, HSE06 was 0.73 eV off on average (36% of their size), mostly too low. That missed our marks, but beat predicting no change between like cases. HSE06's isotropic hyperfine couplings were a median of 22% from 9 measured ones. That missed our marks, but beat predicting no change between like cases. A 4×4 k-mesh moved r²SCAN's formation energies of seven defects by up to 0.03 eV (about 1%) in a stack on Si that is 12 Å wide, and a Si vacancy's by 0.18 eV (about 5%) in one of 11 Å. The search for forms had one round unless the method says two, and it can miss a lower one, above all in a glass. After one round, a harder search put some charge over 0.1 eV lower in r²SCAN in 18 of 70 random defects, by 0.55 eV on average (19% of those formation energies) and up to 1.3. After two, a third round did so in 8 of 50 others, by 0.47 eV on average (23% of those formation energies) and up to 1.0. A state with fewer than two unpaired electrons had our DFT code's light search for lower electronic states, and its standard one lowered none of 180 such states. In 139 defects, VASP's r²SCAN levels on the same structures differed by 0.02 eV on average (0.8% of the first layer's HSE06 gap). In 73 cases drawn at random, a wider search from another seed found a passivated form over 0.1 eV lower in r²SCAN for 21, by up to 3.44 eV (74% of its binding energy). In 69 cases, VASP's r²SCAN binding energy on the same structures differed by 0.03 eV on average (0.5%).", "notes": ["The stack was built round an H atom at this site, so a larger passivant may have less room than one that was there as the insulator grew.", "In each charge the search preferred forms in which the passivant stays as a cap on that atom. One with other bonds can be lower.", "Bare: The defect may have further levels in its own layer's wider gap, since a charge whose orbital lies in the bands of Si can't be kept on it here.", "Bare: At a level outside the gap of Si, one of the two charges would in time give its carrier to those bands. It stays at the defect here, since this thin cell's gap is wider or its own atoms hold it.", "With the passivant: No other charge was run, as no form had an orbital at the defect that could take one in that range. This cell can't show a shallow level.", "With the passivant: The defect may have further levels in its own layer's wider gap, since a charge whose orbital lies in the bands of Si can't be kept on it here."], "conventions": "Edges, levels and orbitals count from each functional's own valence edge of Si, where that layer comes nearest to the bare defect. A built-in field makes that edge vary with depth, which moves any energy that changes the charge. A binding energy is what it takes to remove the passivant, and a reaction energy is negative where passivation gives energy off. An energy at an edge or at mid-gap has the Fermi level there in Si, and each defect in its lowest held charge. Atoms keep their numbers in the clean stack, added ones follow those, and z runs across the layers. Each near atom is at its periodic image nearest the defect, so a bond may cross the cell's edge. An IAO charge is an atom's charge in our DFT code's intrinsic atomic orbitals.", "band_edges_eV": {"HSE06": {"Si": {"valence": 0.0, "conduction": 1.13}, "amorphous Si₄O₅N₂": {"valence": -2.36, "conduction": 3.64}}, "HISS": {"Si": {"valence": 0.0, "conduction": 1.41}, "amorphous Si₄O₅N₂": {"valence": -2.69, "conduction": 4.17}}, "TASK": {"Si": {"valence": 0.0, "conduction": 1.0}, "amorphous Si₄O₅N₂": {"valence": -2.26, "conduction": 4.36}}, "r²SCAN": {"Si": {"valence": 0.0, "conduction": 0.76}, "amorphous Si₄O₅N₂": {"valence": -1.97, "conduction": 3.07}}, "G₀W₀ from HSE06, in the bulk crystal, on HSE06's scale, with no like correction to the defect's levels": {"known_error": "G₀W₀'s edges aren't shown to be better than the hybrids'. It has no vertex terms or vibrations, its gap of Si is 1.41 eV, or 26% over the 1.12 measured at room temperature, and a start from r²SCAN made seven crystals' gaps 6 to 15% narrower.", "Si": {"valence": -0.55, "conduction": 0.86}}}, "binding_energy_eV": {"against a free Cl atom": {"with both in charge 0": {"HSE06": 2.37, "HISS": 2.45, "r²SCAN": 2.48}, "at the valence edge": {"HSE06": 2.37, "HISS": 2.4, "r²SCAN": 2.48}, "at mid-gap": {"HSE06": 2.37, "HISS": 2.45, "r²SCAN": 2.48}, "at the conduction edge": {"HSE06": 2.37, "HISS": 2.45, "r²SCAN": 2.48}}}, "reaction_energy_at_mid-gap_eV": {"exchanging atoms with Cl₂ molecules": {"HSE06": -1.06, "HISS": -1.24, "r²SCAN": -1.19}, "from HCl, giving off 1/2 H₂": {"HSE06": -0.08, "HISS": -0.22, "r²SCAN": -0.22}}, "effect on the gap of Si": {"bare, it is neutral across the gap; with the passivant, it is neutral across the gap": ["HSE06", "r²SCAN"], "bare, it has a deep level in the gap; with the passivant, it is neutral across the gap": ["HISS"]}, "lowest_held_charges_as_the_Fermi_level_rises_through_that_gap": {"bare": {"HSE06": ["0"], "HISS": ["+1", "0"], "TASK": ["0"], "r²SCAN": ["0"]}, "passivated": {"HSE06": ["0"], "HISS": ["0"], "r²SCAN": ["0"]}}, "charge_transition_levels_eV": {"bare": {"+1/0": {"HSE06": -0.12, "HISS": 0.05, "TASK": -0.55, "r²SCAN": -0.46}, "0/−1": {"HSE06": 1.31, "HISS": 1.68, "TASK": 1.19, "r²SCAN": 1.07}}, "passivated": "No deep level was found."}, "agreement_of_the_functionals": {"spread_of_the_binding_energy_at_mid-gap": "0.11 eV, or 5% of HSE06's binding energy", "all_give_the_reaction_with_the_elements_one_sign": true, "all_give_one_effect_on_the_gap": false}, "bare_at_mid-gap_in_HSE06": [{"charge": "0", "net_spin_moment_mu_B": 1, "atoms": [{"atom": "Si147", "bonds_angstrom": {"O186": 1.632, "N140": 1.735, "N132": 1.782}, "bond_angles_degrees": [88.8, 110.2, 124.1], "iao_charge": 1.22, "iao_charge_in_the_clean_stack": 1.41}], "largest_move_of_a_host_atom_angstrom": {"within 5 Å": 1.08, "beyond": 0.09}, "hirshfeld_spins": {"Si147": 0.67}, "hyperfine_couplings_MHz": [{"atom": "Si147", "isotope": "Si-29", "isotropic": -1045.5, "principal_values": [-1158.6, -990.1, -987.8]}, {"atom": "O186", "isotope": "O-17", "isotropic": -111.1, "principal_values": [-132.0, -101.5, -99.6]}, {"atom": "N132", "isotope": "N-14", "isotropic": 31.8, "principal_values": [27.7, 28.0, 39.7]}, {"atom": "Si183", "isotope": "Si-29", "isotropic": -28.6, "principal_values": [-32.6, -26.6, -26.6]}], "localised_orbitals": [{"eV": -0.97, "spin": "up", "filling": 1.0, "share_on_the_near_atoms": 0.84, "largest_shares": {"Si147": 0.5, "N132": 0.1, "N140": 0.08, "O186": 0.08}}, {"eV": 2.08, "spin": "down", "filling": 0.0, "share_on_the_near_atoms": 0.43, "largest_shares": {"Si147": 0.26}}], "included_correction_for_periodic_images_eV": 0.0}], "passivated_in_HSE06": [{"charge": "0", "net_spin_moment_mu_B": 0, "atoms": [{"atom": "Cl237", "bonds_angstrom": {"Si147": 2.073}, "iao_charge": -0.3}, {"atom": "Si147", "bonds_angstrom": {"O186": 1.617, "N140": 1.699, "N132": 1.779, "Cl237": 2.073}, "bond_angles_degrees": [87.9, 99.8, 100.4, 114.8, 125.9, 126.3], "iao_charge": 1.52, "iao_charge_in_the_clean_stack": 1.41}], "new_bonds_angstrom": {"Si147–Cl237": 2.07}, "largest_move_of_a_host_atom_angstrom": {"within 5 Å": 0.35, "beyond": 0.1}, "included_correction_for_periodic_images_eV": 0.0, "near_atoms_angstrom": {"Si147": [0.35, 0.97, -0.07], "Cl237": [-0.35, -0.97, 0.07], "O186": [0.19, 1.46, 1.46], "N140": [1.81, 0.7, -0.89], "N132": [-0.22, 1.86, -1.51], "Si163": [0.9, 0.78, -2.41], "N139": [-0.06, -0.62, -2.72], "O209": [-1.36, -0.48, 2.48], "Si183": [-0.16, 0.54, 2.82], "O215": [1.8, -2.36, -1.46], "Si118": [-1.81, -0.6, -2.83], "O198": [1.18, -0.25, 3.29], "Si160": [0.8, -2.14, -2.7], "Si155": [-2.76, -1.18, 2.05], "O212": [-3.18, -1.74, 0.55], "Si167": [3.48, 0.65, -0.99], "Si180": [-1.74, 2.47, -2.09], "N129": [-2.45, -2.1, -2.1], "O223": [-0.23, -3.4, -2.64]}}], "run_times": ["r²SCAN relaxation in our DFT code, 11 runs (235 to 236 atoms): 60 to 237 s each on 16 vCPUs (AMD EPYC, Intel Xeon).", "search of the defect's forms with the learned potential PET-MAD, 3 runs (235 to 236 atoms): 269 to 412 s each on 16 vCPUs (AMD EPYC).", "r²SCAN single point with a search for lower states in our DFT code, 5 runs (235 to 236 atoms): 84 to 168 s each on 16 vCPUs (AMD EPYC, AMD EPYC 9755).", "r²SCAN rough single points on the proposed forms in our DFT code, 3 runs (235 to 236 atoms): 60 to 161 s each on 16 vCPUs (AMD EPYC, Intel Xeon).", "HSE06 relaxation in our DFT code, 2 runs (236 atoms): 245 to 306 s each on 16 vCPUs (AMD EPYC).", "HSE06 single point with a search for lower states in our DFT code, 4 runs (235 to 236 atoms): 29 to 38 s each on one H200.", "HSE06 relaxation in our DFT code, 3 runs (235 atoms): 14 to 23 s each on one H200.", "HISS single point with a search for lower states in our DFT code, 4 runs (235 to 236 atoms): 46 to 55 s each on one H200.", "TASK single point with a search for lower states in our DFT code, 4 runs (235 to 236 atoms): 90 to 179 s each on 16 vCPUs (AMD EPYC).", "relaxations with a learned potential, and not DFT, 2 runs (236 atoms): 5 to 9 s each on one shared H100.", "HSE06 single point with a search for lower states in our DFT code (236 atoms): 916 s on 32 vCPUs (Intel Xeon).", "HISS single point with a search for lower states in our DFT code (236 atoms): 997 s on 32 vCPUs (AMD EPYC)."]}